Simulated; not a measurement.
{"formula": "WRu3", "space_group": "I4/mmm", "property": "relaxed structure and formation energy", "method": {"name": "r²SCAN", "program": "dft", "known_error": "On alloys and other crystals with few anions or none in our tests, it missed measured formation enthalpies by 0.05 eV per atom and volumes by 1.5% on average. Its competing phases and elements may have used any of our builds. Put on one zero, their energies agreed within 0.13 meV per atom in nine of ten, but about one magnetic run in fifty ended in another state."}, "notes": ["A learned potential took the relaxation's first steps, and DFT finished it. No distortion of lower symmetry was looked for, except any that an order of spins or orbitals brings, so the crystal may be unstable against one.", "The values with spin–orbit coupling rest on a further run, with no atom moved. All the others leave it out.", "The hull is built from a list of measured and predicted phases of these elements, in the same method. Most of those were relaxed by a learned potential and then loosely by DFT, which in a few left the potential's cell as it was.", "In our tests the cohesive energies of 22 transition metals missed by 0.4 eV per atom on average, and a compound carries its elements' errors in proportion.", "The states at the Fermi level are averaged over about 0.1 eV.", "A label such as Ru1 counts that element's sites, in the structure's order.", "The formation energy is relative to bcc W and hcp Ru."], "caution": "Some of these results are doubtful; see the notes after them.", "structure": {"cell": {"a": 3.829, "c": 7.698}, "sites": [["W", "2a", 0, 0, 0], ["Ru", "2b", 0, 0, 0.5], ["Ru", "4d", 0, 0.5, 0.25]], "relaxed_in": "r²SCAN", "before_relaxation": {"source": "a calculated one from the Open Quantum Materials Database", "space_group": "I4/mmm", "cell": {"a": 3.853, "c": 7.76}, "sites": [["W", "2a", 0, 0, 0], ["Ru", "2b", 0, 0, 0.5], ["Ru", "4d", 0, 0.5, 0.25]]}}, "values": {"formation_energy_eV_per_atom": 0.029, "energy_above_hull_meV_per_atom": 80, "cohesive_energy_eV_per_atom": 6.69, "band_gap_eV": 0.0, "states_at_fermi_level_per_eV_per_atom": 0.8, "unenhanced_sommerfeld_coefficient_mJ_per_K2_per_mol_of_atoms": 1.88, "density_g_per_cm3": 14.33, "volume_Å3_per_atom": 14.11, "magnetic_order": "none", "formation_energy_with_spin_orbit_eV_per_atom": 0.034, "band_gap_with_spin_orbit_eV": 0.0, "states_at_fermi_level_with_spin_orbit_per_eV_per_atom": 0.81, "dimensions_of_bonding": 3, "is_polar": false, "nearest_neighbours_Å": {"Ru–Ru": 2.71, "W–Ru": 2.71}, "neighbours": {"W": "12 Ru at 2.71 Å [cuboctahedron]", "Ru1": "4 W at 2.71 Å and 8 Ru at 2.71 Å [cuboctahedron]", "Ru2": "8 Ru at 2.71 Å and 4 W at 2.71 Å [cuboctahedron]"}, "shortest_distances_of_other_pairs_Å": {"W–W": 3.83}, "lowest_mixture_of_other_formulas": [{"formula": "W3Ru13", "space_group": "P-6m2", "share_of_atoms": 0.923, "formation_energy_eV_per_atom": -0.052, "structure_is_from": "our own calculations"}, {"formula": "W", "share_of_atoms": 0.077}], "energy_above_that_mixture_meV_per_atom": 77}, "notes_on_the_results": {"notes": ["The crystal lies 80 meV per atom above another structure of this formula, one from the Materials Project in space group P6_3/mmc. That structure has a formation energy of −0.051 eV per atom and 14.0 Å³ per atom, and is listed with 8 atoms in its primitive cell. On its own mesh of k-points, that structure's gap is zero in r²SCAN.", "No lower state came from starting with parallel or opposed spins. The first, coarse run had moments, which died in the relaxation."]}, "run_times": {"relaxation_and_ground_state": ["The learned potential PET-MAD, first guess at the structure, which DFT may not use (4 atoms): 13 s on 4 vCPUs (Intel Xeon).", "r²SCAN single point, 16 runs: from 5 s (4 atoms, 600 k-points, light settings) to 16 s (8 atoms, 300 k-points, spin-polarised, light settings) on 4 vCPUs (AMD EPYC), summing to 2.5 min.", "r²SCAN relaxation, 2 runs (4 atoms, 800 k-points, spin-polarised, 6 steps): 17 to 18 s each on 4 vCPUs (AMD EPYC).", "r²SCAN relaxation (4 atoms, 3,456 k-points, 4 steps): 8 s on 16 vCPUs (AMD EPYC).", "r²SCAN single point with band energies (4 atoms, 800 k-points, bands at 301 k-points): 12 s on 4 vCPUs (AMD EPYC).", "r²SCAN single point with density of states (4 atoms, 15×15×15 k-mesh): 18 s on 4 vCPUs (AMD EPYC).", "r²SCAN+SOC single point with density of states (4 atoms, 15×15×15 k-mesh): 20 s on 16 vCPUs (AMD EPYC).", "Together these used 23 vCPU-minutes."]}}